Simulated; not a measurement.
{"formula": "Mg4ZrRh5", "space_group": "P4/mmm", "property": "electric field gradients and quadrupole couplings", "method": {"name": "r²SCAN", "program": "dft", "known_error": "In our tests on 74 crystals, 83 quadrupole couplings of various elements lay typically 10% from the measured ones, and within 25% four times in five, though small ones can be far off."}, "notes": ["The gradients are for atoms at rest. Vzz is the tensor's principal value of largest size. A coupling is the size of eQVzz/h, for the isotope's tabulated quadrupole moment Q (Stone, IAEA, INDC(NDS)-0833, 2021). A site's number counts its element's sites in the structure's order."], "caution": "Some of these results are doubtful; see the notes after them.", "values": {"sites": {"Mg1": {"Vzz_1e21_V_per_m2": 0.04}, "Mg2": {"Vzz_1e21_V_per_m2": 0.0}, "Zr": {"Vzz_1e21_V_per_m2": 1.04, "asymmetry": 0.0, "isotope": "91Zr", "quadrupole_coupling_size_MHz": 4.43, "highest_NQR_line_MHz": 1.33}, "Rh1": {"Vzz_1e21_V_per_m2": -1.7, "asymmetry": 0.0}, "Rh2": {"Vzz_1e21_V_per_m2": -2.32, "asymmetry": 0.0}, "Rh3": {"Vzz_1e21_V_per_m2": null}}}, "structure": {"cell": {"a": 3.169, "c": 15.369}, "sites": [["Mg", "2g", 0, 0, 0.2091], ["Mg", "2g", 0, 0, 0.4021], ["Zr", "1a", 0, 0, 0], ["Rh", "1d", 0.5, 0.5, 0.5], ["Rh", "2h", 0.5, 0.5, 0.1022], ["Rh", "2h", 0.5, 0.5, 0.3025]], "relaxed_in": "r²SCAN", "starting_structure": "a calculated one from the Alexandria database"}, "ground_state": {"method": "r²SCAN", "program": "dft", "energy_above_hull_meV_per_atom": 52, "magnetic_order": "none"}, "notes_on_the_results": {"notes": ["In 10²¹ V/m², Vzz comes out as −0.13 (asymmetry 0.00) at Rh3. That isn't given as a value, since it changes much with the k-points.", "At Mg2, Vzz is under 0.005 in size, and is counted as zero.", "At Zr, Rh1 and Rh2, a coarser mesh of k-points may change the gradient by up to a quarter, or by 0.04 × 10²¹ V/m² where it is small.", "At Mg1 the asymmetry comes out as 0.00, with Vzz along c (towards a neighbouring Mg), and 25Mg's coupling and highest NQR line as 0.172 and 0.051 MHz. Only Vzz is given as a value, and it shows only that the gradient is near zero, since in a metal so small a one may be mostly the k-mesh's noise."]}, "run_times": {"this_property": ["r²SCAN single point with electric field gradients (10 atoms, 2,592 k-points): 13 s on 16 vCPUs (AMD EPYC).", "r²SCAN single point with electric field gradients (10 atoms, 1,176 k-points): 18 s on 4 vCPUs (AMD EPYC).", "Together these used 4.7 vCPU-minutes."]}}